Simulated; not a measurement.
{"material": "amorphous SiO₂/largely crystalline HfO₂ with an oxide layer of 75% U and 25% Te", "family": "dipole layers between amorphous silica and largely crystalline hafnia", "design": {"dopant": "Te", "codopant": "U", "share": 75}, "added_cations_1e14_per_cm2": {"Te": 1.81, "U": 5.44}, "method": "Learned potentials made this structure. NEP89 quenched the two films, and PET-MAD relaxed them, and then, with every mass set to 25 u, melted the middle of the stack at 5000 K, held it at 3200 K for 4.5 ps, cooled it to 1400 K in 9 ps and then to 100 K, and relaxed it. r²SCAN at 500 eV (PAW, Γ point, dipole correction) then relaxed it for up to 12 steps, towards 0.12 eV/Å. Atoms tagged 0 stayed where the potentials put them, and those tagged 2 moved as one body. The undoped stacks' and crystalline oxides' values were calculated beforehand in the DFT code, with the same PAW files. A threshold shift is the vacuum step of a blank, which is the same stack with a layer of HfO₂, less this stack's.", "check_against_measurements": "This method missed its check: for six elements, differences between mean shifts were 0.32 V off, where 0.25 was allowed and predicting no change gives 0.44. That supports a large change's direction, and not its size. The other quantities are unchecked. No measured shift was compared for Te. No measured shift was compared for U.", "limits": "There is no silicon channel, gate metal or fixed charge, and the layer was put at the interface by hand. The potentials have no explicit long-range electrostatics. PET-MAD's energies favour large dipoles more than r²SCAN's do, so it probably exaggerates differences between layers. The slab's free faces can set its gap. The melt's height is fixed by an assumed volume for each oxide, which the added thickness mostly repeats.", "note": "This is one small glass. Its step scatters from glass to glass by 0.6 to 1.2 V, depending on the layer, so only the mean of many is a prediction. A state's shares are as the DFT code divides it among the atoms, and another division would give other shares.", "zero_of_the_shifts": "The blank only adds HfO₂ to HfO₂, which should shift nothing, yet its vacuum step lies 0.26 ± 0.05 V from that of the stack with no layer, for an unknown cause. So the zero of these shifts is unsure by about that much, and those from the blank were mostly more negative than the measured ones.", "threshold_shift_of_all_cells_V": {"mean": -0.305, "standard_error": 0.071, "cells": 121, "mean_from_the_stack_with_no_layer": -0.029}, "r2SCAN": {"vacuum_step_hafnia_less_silica_eV": 0.707, "slab_gap_eV": 0.723, "highest_filled_state_shares": {"O": 0.94, "Si": 0.0, "Hf": 0.05, "U": 0.0, "Te": 0.0}, "lowest_empty_state_shares": {"O": 0.09, "Si": 0.0, "Hf": 0.0, "U": 0.91, "Te": 0.0}, "threshold_shift_V": -1.852, "largest_force_left_eV_per_angstrom": 0.085, "dopants": {"Te": {"effective_coordination_number": 2.99, "oxygen_bond_angstrom": 1.903, "share_of_its_oxygens_on_Si": 0.5, "share_of_its_oxygens_on_Hf": 0.17}, "U": {"effective_coordination_number": 3.83, "oxygen_bond_angstrom": 1.961, "share_of_its_oxygens_on_Si": 0.41, "share_of_its_oxygens_on_Hf": 0.22}}, "Si_O_Si_bridges": 40, "oxygens_on_one_Si": 16, "O_O_bonds": 0}, "structure_from_the_learned_potentials": {"cell_angstrom": [10.5, 10.5, 30.0], "elements": "O O O O O O O O O Si O O Si Si O Si Si Si O O O O O O O Si O O O O O Si O O O O O O O O O O Si Si Si O Si O O O Si O O O Si Si O O Si Si Si O Si O Si Si O O Si O Si Si O Hf O O Hf Hf Hf O O Hf Hf O O O O Hf O O O O Hf Hf Hf Hf Hf O O O O Hf Hf O O O Hf O Hf O O O Hf Hf O O Hf O O Hf O Hf O O O Hf Hf O O O O O O Hf O O O O O O O O O O O O O O O O O U O O O O O O U O O O O U O O U Te O O U U Te O", "tags": "011011101101010001010010001001110010000111001101111111010001000001001111211122121221111211221111112221122222122211212222221212211111221222121111111111111111111111111111111111", "positions_angstrom": [[2.528, 2.356, 7.612], [2.351, 7.415, 10.826], [0.433, 2.861, 12.036], [9.384, 2.866, 5.339], [9.262, 3.901, 14.75], [7.982, 5.208, 17.169], [8.765, 1.224, 12.183], [5.701, 1.542, 7.997], [3.054, 2.432, 12.016], [2.28, 8.379, 9.539], [9.777, 0.232, 5.609], [1.012, 9.411, 9.741], [1.121, 2.605, 8.386], [9.698, 2.126, 11.232], [4.651, 5.591, 5.069], [5.046, 5.304, 8.224], [5.757, 1.38, 6.384], [10.013, 10.053, 9.554], [10.267, 6.33, 7.425], [6.9, 9.922, 12.361], [6.161, 8.542, 7.727], [0.676, 4.146, 8.229], [4.684, 0.979, 13.476], [8.3, 8.687, 6.057], [2.06, 7.514, 8.21], [2.782, 2.344, 5.993], [1.48, 6.218, 13.019], [6.246, 7.569, 5.284], [6.214, 5.723, 7.192], [8.775, 9.63, 10.533], [10.127, 1.138, 9.998], [2.657, 3.265, 15.754], [2.756, 3.814, 5.305], [6.211, 10.37, 5.91], [6.961, 5.155, 10.929], [10.495, 1.789, 7.544], [9.468, 9.701, 8.063], [2.093, 6.323, 5.9], [4.251, 1.66, 5.771], [6.928, 1.153, 10.274], [1.718, 2.402, 9.862], [8.812, 3.304, 10.581], [6.706, 8.83, 6.23], [8.045, 3.649, 5.926], [2.563, 6.123, 11.788], [3.712, 3.687, 16.965], [3.29, 5.213, 5.888], [5.879, 8.57, 10.49], [3.375, 9.579, 17.505], [4.828, 6.63, 9.112], [4.96, 2.546, 17.246], [4.65, 8.803, 13.068], [5.485, 3.966, 9.118], [1.817, 1.966, 16.217], [1.117, 7.121, 6.939], [4.232, 2.451, 13.153], [1.428, 1.684, 5.344], [7.371, 4.934, 5.097], [9.78, 4.975, 8.191], [1.867, 3.165, 11.263], [6.162, 5.963, 5.586], [6.855, 2.518, 5.949], [9.676, 9.382, 6.492], [8.59, 4.231, 7.365], [10.389, 1.69, 5.913], [5.198, 8.229, 9.07], [3.717, 4.89, 7.418], [0.492, 8.458, 6.247], [5.936, 8.626, 12.15], [9.258, 5.57, 9.602], [8.577, 4.888, 10.894], [7.822, 0.188, 11.346], [3.581, 9.133, 24.931], [1.816, 6.941, 20.784], [1.879, 5.591, 19.208], [7.023, 8.129, 21.045], [1.832, 2.732, 24.5], [1.832, 7.982, 24.498], [1.823, 0.107, 16.913], [7.084, 6.692, 24.867], [3.616, 2.857, 21.083], [3.581, 5.318, 23.4], [5.332, 7.981, 24.499], [6.871, 2.823, 20.828], [0.054, 9.708, 17.359], [0.087, 4.444, 17.451], [4.528, 1.205, 16.469], [0.086, 0.068, 23.4], [8.86, 0.446, 19.513], [1.788, 0.35, 19.125], [0.08, 3.883, 24.924], [5.331, 9.448, 23.111], [1.814, 1.674, 20.82], [3.565, 4.226, 19.557], [5.449, 6.698, 20.683], [0.178, 4.184, 19.604], [8.628, 1.944, 20.817], [8.816, 8.436, 19.285], [0.083, 6.694, 24.867], [3.583, 1.443, 24.873], [1.833, 4.197, 23.109], [3.51, 9.582, 19.464], [5.296, 1.669, 20.778], [8.834, 9.452, 23.107], [1.834, 1.47, 22.919], [8.835, 6.723, 22.913], [8.832, 2.73, 24.493], [0.083, 9.135, 24.925], [7.166, 9.624, 19.675], [7.079, 3.881, 24.92], [5.329, 1.469, 22.913], [7.083, 1.442, 24.864], [8.786, 6.989, 20.825], [10.495, 9.576, 19.648], [5.332, 6.72, 22.915], [3.683, 7.961, 20.628], [5.33, 2.731, 24.494], [8.831, 4.2, 23.106], [8.838, 1.472, 22.911], [0.082, 5.317, 23.398], [1.835, 6.719, 22.915], [7.082, 0.065, 23.398], [7.269, 10.267, 17.604], [3.582, 3.884, 24.926], [0.053, 8.081, 21.137], [7.081, 5.317, 23.398], [3.582, 0.066, 23.404], [5.901, 7.974, 18.783], [0.086, 5.512, 21.237], [3.539, 5.52, 21.258], [0.03, 2.784, 21.087], [5.3, 0.019, 19.495], [1.835, 9.446, 23.107], [8.833, 7.984, 24.495], [7.073, 0.356, 21.316], [3.582, 6.692, 24.87], [0.082, 1.442, 24.87], [5.33, 4.198, 23.104], [3.424, 0.286, 21.219], [7.083, 9.133, 24.924], [7.19, 5.655, 21.225], [4.788, 2.573, 18.88], [9.753, 6.203, 18.969], [6.452, 2.98, 16.838], [5.442, 3.276, 12.4], [3.647, 3.172, 14.455], [2.668, 10.01, 15.048], [6.491, 10.119, 15.067], [1.922, 7.02, 16.544], [8.927, 3.259, 19.145], [0.296, 0.239, 21.284], [0.052, 5.119, 14.045], [2.081, 4.738, 11.017], [4.975, 8.066, 15.997], [5.079, 5.464, 19.178], [9.049, 1.732, 16.585], [9.468, 9.782, 14.781], [10.1, 6.445, 15.433], [8.465, 9.945, 16.236], [3.754, 9.049, 9.182], [7.729, 7.892, 16.495], [5.893, 5.32, 14.568], [6.744, 7.297, 12.632], [4.603, 9.982, 15.012], [9.102, 5.332, 12.342], [1.609, 4.397, 15.232], [8.538, 3.497, 16.976], [5.367, 2.147, 9.745], [4.1, 5.924, 12.199], [1.814, 3.057, 19.284], [6.099, 5.344, 12.781], [0.513, 6.599, 17.524], [6.122, 7.044, 17.081], [1.521, 8.188, 19.13]]}, "structure_after_r2SCAN": {"cell_angstrom": [10.5, 10.5, 30.0], "elements": "O O O O O O O O O Si O O Si Si O Si Si Si O O O O O O O Si O O O O O Si O O O O O O O O O O Si Si Si O Si O O O Si O O O Si Si O O Si Si Si O Si O Si Si O O Si O Si Si O Hf O O Hf Hf Hf O O Hf Hf O O O O Hf O O O O Hf Hf Hf Hf Hf O O O O Hf Hf O O O Hf O Hf O O O Hf Hf O O Hf O O Hf O Hf O O O Hf Hf O O O O O O Hf O O O O O O O O O O O O O O O O O U O O O O O O U O O O O U O O U Te O O U U Te O", "tags": "011011101101010001010010001001110010000111001101111111010001000001001111211122121221111211221111112221122222122211212222221212211111221222121111111111111111111111111111111111", "positions_angstrom": [[2.528, 2.356, 7.612], [2.406, 7.364, 10.806], [0.5, 2.729, 12.089], [9.384, 2.866, 5.339], [9.266, 4.056, 14.678], [8.059, 5.137, 17.112], [8.752, 1.224, 12.165], [5.701, 1.542, 7.997], [3.161, 2.397, 11.916], [2.292, 8.358, 9.551], [9.777, 0.232, 5.609], [1.002, 9.357, 9.759], [1.121, 2.605, 8.386], [9.754, 2.08, 11.248], [4.651, 5.591, 5.069], [5.046, 5.304, 8.224], [5.757, 1.38, 6.384], [10.016, 10.021, 9.564], [10.267, 6.33, 7.425], [6.88, 9.906, 12.33], [6.161, 8.542, 7.727], [0.676, 4.146, 8.229], [4.719, 0.901, 13.417], [8.3, 8.687, 6.057], [2.06, 7.514, 8.21], [2.782, 2.344, 5.993], [1.599, 6.358, 13.098], [6.246, 7.569, 5.284], [6.214, 5.723, 7.192], [8.754, 9.629, 10.52], [10.176, 1.096, 10.006], [2.663, 3.2, 15.668], [2.756, 3.814, 5.305], [6.211, 10.37, 5.91], [7.004, 5.073, 10.911], [10.495, 1.789, 7.544], [9.468, 9.701, 8.063], [2.093, 6.323, 5.9], [4.251, 1.66, 5.771], [6.941, 1.2, 10.262], [1.723, 2.448, 9.859], [8.96, 3.304, 10.564], [6.706, 8.83, 6.23], [8.045, 3.649, 5.926], [2.611, 6.127, 11.838], [3.724, 3.648, 16.857], [3.29, 5.213, 5.888], [5.893, 8.568, 10.462], [3.407, 9.568, 17.356], [4.821, 6.632, 9.098], [4.987, 2.524, 17.138], [4.584, 8.781, 12.987], [5.476, 3.955, 9.106], [1.809, 1.922, 16.14], [1.117, 7.121, 6.939], [4.288, 2.375, 13.116], [1.428, 1.684, 5.344], [7.371, 4.934, 5.097], [9.78, 4.975, 8.191], [1.894, 3.127, 11.302], [6.162, 5.963, 5.586], [6.855, 2.518, 5.949], [9.676, 9.382, 6.492], [8.59, 4.231, 7.365], [10.389, 1.69, 5.913], [5.194, 8.228, 9.064], [3.717, 4.89, 7.418], [0.492, 8.458, 6.247], [5.899, 8.622, 12.126], [9.254, 5.588, 9.582], [8.627, 4.868, 10.875], [7.806, 0.19, 11.338], [3.621, 9.03, 24.824], [1.865, 6.857, 20.715], [1.915, 5.516, 19.112], [7.042, 8.041, 20.912], [1.872, 2.629, 24.393], [1.873, 7.878, 24.391], [1.798, 0.054, 16.835], [7.124, 6.589, 24.76], [3.664, 2.758, 20.981], [3.621, 5.214, 23.293], [5.372, 7.877, 24.392], [6.928, 2.726, 20.69], [0.053, 9.589, 17.209], [0.165, 4.433, 17.324], [4.576, 1.198, 16.318], [0.126, -0.036, 23.292], [8.897, 0.349, 19.393], [1.795, 0.265, 18.995], [0.12, 3.78, 24.817], [5.371, 9.344, 23.004], [1.848, 1.592, 20.726], [3.598, 4.145, 19.476], [5.494, 6.604, 20.589], [0.211, 4.104, 19.525], [8.674, 1.827, 20.723], [8.852, 8.342, 19.17], [0.123, 6.59, 24.76], [3.624, 1.34, 24.766], [1.873, 4.093, 23.002], [3.559, 9.508, 19.35], [5.35, 1.582, 20.675], [8.875, 9.348, 23.0], [1.875, 1.367, 22.812], [8.876, 6.619, 22.805], [8.872, 2.627, 24.386], [0.123, 9.032, 24.817], [7.2, 9.534, 19.554], [7.12, 3.778, 24.813], [5.369, 1.365, 22.806], [7.124, 1.338, 24.756], [8.826, 6.903, 20.73], [10.513, 9.498, 19.554], [5.372, 6.616, 22.808], [3.715, 7.881, 20.496], [5.371, 2.628, 24.387], [8.872, 4.097, 22.998], [8.878, 1.368, 22.804], [0.122, 5.213, 23.291], [1.875, 6.616, 22.808], [7.123, -0.038, 23.291], [7.295, 10.192, 17.496], [3.622, 3.781, 24.819], [0.105, 8.005, 21.026], [7.122, 5.214, 23.291], [3.622, -0.037, 23.297], [5.898, 7.902, 18.635], [0.153, 5.424, 21.145], [3.568, 5.437, 21.15], [0.058, 2.704, 20.988], [5.336, -0.064, 19.375], [1.875, 9.342, 23.0], [8.874, 7.88, 24.388], [7.117, 0.26, 21.194], [3.622, 6.589, 24.763], [0.123, 1.339, 24.763], [5.37, 4.095, 22.997], [3.444, 0.184, 21.082], [7.123, 9.03, 24.816], [7.239, 5.57, 21.092], [4.827, 2.503, 18.762], [9.814, 6.112, 18.927], [6.466, 2.991, 16.701], [5.517, 3.232, 12.404], [3.652, 3.117, 14.369], [2.631, 9.99, 14.958], [6.461, 9.98, 14.986], [2.042, 6.816, 16.518], [9.002, 3.131, 18.986], [0.322, 0.163, 21.168], [0.097, 5.246, 14.025], [2.016, 4.726, 11.172], [4.949, 7.949, 15.879], [5.102, 5.385, 19.068], [9.035, 1.655, 16.395], [9.381, 9.644, 14.617], [10.16, 6.578, 15.348], [8.446, 9.841, 16.114], [3.751, 9.049, 9.173], [7.67, 7.802, 16.373], [5.861, 5.253, 14.531], [6.688, 7.262, 12.593], [4.561, 9.9, 15.003], [9.145, 5.348, 12.302], [1.613, 4.298, 15.055], [8.573, 3.426, 16.876], [5.36, 2.141, 9.744], [4.168, 5.858, 12.151], [1.848, 2.984, 19.195], [6.148, 5.29, 12.764], [0.598, 6.55, 17.514], [6.086, 6.935, 16.978], [1.544, 8.091, 18.992]]}, "run_times": ["melt and quench of 2 cells with the learned potential PET-MAD, 64 runs (174 atoms): 2,227 to 6,177 s each on 4 vCPUs (AMD EPYC, Intel Xeon).", "r²SCAN relaxation, 127 runs (174 atoms): 573 to 6,241 s each on 16 vCPUs (AMD EPYC, Intel Xeon).", "HSE06 single point, 4 runs (174 atoms): 844 to 1,177 s each on 16 vCPUs (AMD EPYC)."]}